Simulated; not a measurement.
{"material": "amorphous La₀.₈Y₀.₂O₁.₅ on Ge", "family": "amorphous insulators on silicon, germanium and other cubic channels", "design": {"channel": "Ge", "host": "La", "guest": "Y", "share": 0.2, "nitrogen": 0}, "what": "one cell of amorphous La₀.₈Y₀.₂O₁.₅", "formula": "La29Y7O54", "method": "Quenched from the melt with the learned potential PET-MAD, which also gave the vibrations, and relaxed with its cell in r²SCAN (our DFT code). The gap with vibrations is from one snapshot, so its difference from the gap at rest is noisy. A gap is at Γ. It passes over one filled level for every 20 anions, and up to as many empty ones that are spread over fewer than ten atoms. The optical permittivity is from r²SCAN in VASP.", "check_against_measurements": {"summary": "This method failed its check, against internal photoemission from one group on 12 channels and photoemission from seven groups on silicon. Between channels, a change in the insulator's conduction edge over the channel's valence edge was 0.68 eV off (root mean square), where 0.5 was allowed and predicting no change gives 0.70. A change of insulator was 0.69 eV off for electrons, against 0.64, and 0.87 for holes, against 0.92. Without silica, both were about twice as far off as predicting no change. Against internal photoemission, the conduction edges of insulators other than silica lay 0.5 eV too low on silicon, on average, and 0.5 eV too high on germanium. Barriers for holes were 0.7 eV too high on average, and Al₂O₃'s and HfO₂'s on silicon 0.9 to 2.3 eV too high. Nine of the alloy channels weren't compared, SiGe among them. The channel's gap, which the barrier for electrons subtracts, is unchecked, as are the density, the permittivity and the bonds.", "properties": {}}, "caveats": ["By our own rule, a cell is partly crystallised if its cations' strongest Bragg peak is over half a perfect crystal's. Glassy ones have 0.15 to 0.4 of it, and some lie between.", "The hybrid's gaps of these glasses can miss those of real films by about 2 eV either way. Silica's is 9.9 eV against a measured 8.9 (Afanas'ev and Stesmans, 2000)."], "quench_ps": 13.8, "partly_crystallised": true, "density_g_cm3": 6.109, "optical_permittivity_zz": 4.346, "gap_ev": {"r2scan": 3.797, "hse06": 4.74, "dielectric_dependent_pbe0": 5.307, "dielectric_dependent_pbe0_with_vibrations": 5.298}, "cations": {"La": {"anions_around": 6.379, "median_bond_angstrom": 2.471}, "Y": {"anions_around": 5.857, "median_bond_angstrom": 2.274}}, "largest_force_left_ev_angstrom": 0.046, "structure_from_learned_potential": {"lattice_angstrom": [[11.424, 0.0, 0.0], [0.0, 11.424, 0.0], [0.0, 0.0, 11.424]], "sites_fractional": [["La", 0.1088, 0.9175, 0.3526], ["Y", 0.6197, 0.24, 0.0757], ["Y", 0.4834, 0.1161, 0.8239], ["La", 0.5046, 0.8255, 0.3942], ["O", 0.1415, 0.6541, 0.0869], ["La", 0.9363, 0.1116, 0.5291], ["La", 0.4014, 0.0603, 0.2027], ["La", 0.365, 0.3619, 0.7044], ["O", 0.322, 0.4565, 0.5161], ["La", 0.2646, 0.6542, 0.5108], ["O", 0.6343, 0.6837, 0.0855], ["O", 0.2209, 0.7023, 0.7049], ["La", 0.3715, 0.4338, 0.3174], ["Y", 0.3132, 0.0239, 0.5613], ["O", 0.7184, 0.8375, 0.3429], ["O", 0.3533, 0.7283, 0.9395], ["O", 0.9195, 0.3905, 0.8116], ["La", 0.6553, 0.8811, 0.6943], ["O", 0.9489, 0.1045, 0.7314], ["O", 0.4687, 0.9757, 0.6826], ["La", 0.5033, 0.5739, 0.915], ["O", 0.2491, 0.1525, 0.1068], ["La", 0.9736, 0.4742, 0.6314], ["O", 0.4534, 0.8504, 0.1983], ["O", 0.7056, 0.4998, 0.9129], ["Y", 0.1775, 0.2892, 0.4869], ["Y", 0.3168, 0.7151, 0.1414], ["O", 0.5347, 0.4817, 0.7262], ["La", 0.5933, 0.5604, 0.5511], ["La", 0.5983, 0.527, 0.2146], ["O", 0.7306, 0.7085, 0.6112], ["La", 0.0693, 0.2142, 0.1735], ["O", 0.5832, 0.3923, 0.4035], ["La", 0.0662, 0.5566, 0.2591], ["O", 0.2536, 0.6144, 0.3027], ["O", 0.5616, 0.229, 0.6817], ["La", 0.8075, 0.3692, 0.3715], ["La", 0.8675, 0.723, 0.4618], ["O", 0.0939, 0.3482, 0.0081], ["La", 0.0487, 0.8477, 0.7105], ["O", 0.1919, 0.3468, 0.3018], ["O", 0.4637, 0.0329, 0.4062], ["O", 0.2888, 0.1991, 0.8465], ["O", 0.7804, 0.2371, 0.9593], ["O", 0.8051, 0.8989, 0.085], ["O", 0.7186, 0.3699, 0.1698], ["O", 0.1425, 0.0941, 0.4794], ["O", 0.9733, 0.763, 0.2712], ["O", 0.2336, 0.9518, 0.7293], ["O", 0.4139, 0.5288, 0.1137], ["La", 0.7723, 0.0171, 0.2683], ["La", 0.7032, 0.3486, 0.7757], ["O", 0.1455, 0.3568, 0.6703], ["La", 0.8078, 0.6723, 0.8536], ["O", 0.9712, 0.0589, 0.2817], ["O", 0.1054, 0.8274, 0.9014], ["O", 0.7546, 0.1607, 0.4239], ["O", 0.5138, 0.2886, 0.9248], ["O", 0.3169, 0.4761, 0.8704], ["O", 0.4957, 0.6227, 0.3671], ["O", 0.8977, 0.6411, 0.0383], ["La", 0.5536, 0.2045, 0.4829], ["O", 0.0337, 0.0794, 0.9933], ["O", 0.9819, 0.6476, 0.7548], ["O", 0.8443, 0.8663, 0.7952], ["O", 0.4557, 0.2745, 0.1855], ["O", 0.6451, 0.0148, 0.8617], ["O", 0.0446, 0.602, 0.4699], ["O", 0.46, 0.7333, 0.5944], ["O", 0.6123, 0.0643, 0.1515], ["La", 0.5799, 0.8818, 0.0225], ["La", 0.8451, 0.0446, 0.9082], ["O", 0.9801, 0.3059, 0.4841], ["O", 0.581, 0.764, 0.8357], ["O", 0.2789, 0.8614, 0.453], ["La", 0.2233, 0.0086, 0.946], ["La", 0.0234, 0.8351, 0.0764], ["La", 0.8757, 0.4174, 0.0266], ["Y", 0.3747, 0.8082, 0.7552], ["La", 0.3233, 0.3297, 0.0222], ["O", 0.782, 0.5831, 0.319], ["O", 0.4233, 0.0095, 0.9819], ["O", 0.3494, 0.2137, 0.5461], ["O", 0.2024, 0.8957, 0.159], ["La", 0.163, 0.6142, 0.8862], ["O", 0.773, 0.4393, 0.5852], ["O", 0.966, 0.8974, 0.514], ["Y", 0.7938, 0.7252, 0.1812], ["La", 0.0716, 0.249, 0.8291], ["O", 0.953, 0.3849, 0.2196]]}, "structure_after_r2scan": {"lattice_angstrom": [[11.589, 0.129, 0.103], [0.129, 11.439, -0.023], [0.103, -0.023, 11.31]], "sites_fractional": [["La", 0.1112, 0.9171, 0.3519], ["Y", 0.6187, 0.2406, 0.0766], ["Y", 0.4827, 0.1167, 0.825], ["La", 0.5046, 0.8255, 0.3942], ["O", 0.145, 0.6505, 0.085], ["La", 0.9387, 0.1118, 0.5269], ["La", 0.4041, 0.0629, 0.2042], ["La", 0.3643, 0.363, 0.7008], ["O", 0.3164, 0.4571, 0.5148], ["La", 0.267, 0.656, 0.509], ["O", 0.6389, 0.6865, 0.0883], ["O", 0.2231, 0.7064, 0.7049], ["La", 0.3744, 0.4339, 0.317], ["Y", 0.3127, 0.0269, 0.5604], ["O", 0.7181, 0.8392, 0.3453], ["O", 0.3529, 0.7301, 0.9386], ["O", 0.9197, 0.39, 0.8131], ["La", 0.6568, 0.8848, 0.6956], ["O", 0.9494, 0.1038, 0.7316], ["O", 0.4674, 0.9765, 0.6822], ["La", 0.502, 0.5738, 0.9125], ["O", 0.2481, 0.1506, 0.1116], ["La", 0.9727, 0.4718, 0.6315], ["O", 0.4511, 0.8502, 0.1985], ["O", 0.7025, 0.5001, 0.9126], ["Y", 0.1769, 0.292, 0.4832], ["Y", 0.3152, 0.7168, 0.14], ["O", 0.5337, 0.4806, 0.7233], ["La", 0.596, 0.5631, 0.5499], ["La", 0.5985, 0.5306, 0.2136], ["O", 0.7306, 0.7088, 0.612], ["La", 0.0683, 0.2143, 0.1757], ["O", 0.582, 0.3914, 0.4068], ["La", 0.0712, 0.5505, 0.2584], ["O", 0.253, 0.6173, 0.3015], ["O", 0.5606, 0.2275, 0.6807], ["La", 0.8059, 0.3699, 0.3735], ["La", 0.8715, 0.7241, 0.465], ["O", 0.0943, 0.3476, 0.0082], ["La", 0.0523, 0.8506, 0.711], ["O", 0.1936, 0.3538, 0.2965], ["O", 0.4653, 0.0309, 0.4068], ["O", 0.2921, 0.2018, 0.8465], ["O", 0.7781, 0.2366, 0.9581], ["O", 0.8073, 0.8956, 0.0862], ["O", 0.7158, 0.367, 0.173], ["O", 0.1456, 0.0963, 0.4729], ["O", 0.9709, 0.7594, 0.2725], ["O", 0.2332, 0.9559, 0.7307], ["O", 0.4177, 0.5283, 0.1117], ["La", 0.7734, 0.0157, 0.2688], ["La", 0.7006, 0.3473, 0.7748], ["O", 0.1444, 0.3565, 0.6695], ["La", 0.8094, 0.6715, 0.8518], ["O", 0.9697, 0.0574, 0.2826], ["O", 0.1051, 0.8283, 0.9021], ["O", 0.7558, 0.1587, 0.4292], ["O", 0.5128, 0.2886, 0.9269], ["O", 0.3164, 0.4762, 0.8701], ["O", 0.4905, 0.6219, 0.3664], ["O", 0.899, 0.6361, 0.0385], ["La", 0.5537, 0.2023, 0.4812], ["O", 0.0335, 0.0849, 0.993], ["O", 0.9838, 0.6483, 0.7515], ["O", 0.8438, 0.866, 0.7959], ["O", 0.4537, 0.2703, 0.1888], ["O", 0.6461, 0.0187, 0.8625], ["O", 0.0428, 0.5979, 0.4688], ["O", 0.4569, 0.7316, 0.5931], ["O", 0.6142, 0.0651, 0.1522], ["La", 0.5818, 0.8819, 0.0231], ["La", 0.8461, 0.0443, 0.9085], ["O", 0.9816, 0.3048, 0.4812], ["O", 0.5808, 0.767, 0.8357], ["O", 0.2782, 0.8649, 0.4536], ["La", 0.2237, 0.0055, 0.9523], ["La", 0.0214, 0.8292, 0.0782], ["La", 0.873, 0.4162, 0.0258], ["Y", 0.3748, 0.811, 0.7542], ["La", 0.3213, 0.3288, 0.0225], ["O", 0.7753, 0.5835, 0.3251], ["O", 0.4227, 0.0083, 0.9812], ["O", 0.3477, 0.2154, 0.5399], ["O", 0.1985, 0.8914, 0.156], ["La", 0.1627, 0.6129, 0.8832], ["O", 0.7738, 0.4391, 0.5882], ["O", 0.9702, 0.8967, 0.5141], ["Y", 0.7942, 0.7232, 0.1846], ["La", 0.0731, 0.246, 0.8293], ["O", 0.9501, 0.3848, 0.2201]]}, "run_times": ["r²SCAN and HSE06 on the channel's crystal in our DFT code (8 atoms): 44 s on 16 vCPUs (Intel Xeon).", "melt, quench and vibrations of the glass with PET-MAD, 6 runs (90 atoms): 1,531 to 1,682 s each on 4 vCPUs (AMD EPYC).", "r²SCAN relaxation of the glass in our DFT code, 6 runs (90 atoms): 115 to 492 s each on 16 vCPUs (AMD EPYC).", "levels of the glass in our DFT code, once with HSE06 and twice with dielectric-dependent PBE0, 6 runs (90 atoms): 257 to 524 s each on 16 vCPUs (AMD EPYC, Intel Xeon).", "melt and quench of the insulator on the channel with PET-MAD, 10 runs (214 atoms): 739 to 1,853 s each on 16 vCPUs (AMD EPYC, Intel Xeon).", "r²SCAN relaxation of the stack in our DFT code, 10 runs (214 atoms): 331 to 836 s each on 16 vCPUs (AMD EPYC, Intel Xeon)."]}